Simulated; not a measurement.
{"material": "Au(001) on In₂O₃(0001) (corundum structure)", "family": "metal films on oxides and halides", "design": {"metal": "Au(001)", "substrate": "rh-In2O3(0001)"}, "interface": "Au(001) on In₂O₃(0001) (corundum structure)", "metal_structure": "fcc", "model": "A clean film on a clean face, at 0 K. It is strained to a common cell with at least six of its atoms to a layer, and never to a smaller one or a multiple of that, even where the two lattices match, so it usually meets the face at many different sites. The work of adhesion is the work to part them, or twice the metal's surface energy if that is less. The contact angle follows from it by the Young–Dupré equation.", "method": "r²SCAN+rVV10 with PAW at 450 eV, in the DFT code. The learned potential PET-MAD searched for the face's reconstruction and the film's placing, and DFT relaxed the lowest that it found, with the ceramic's lower half held and the film's outer layers rigid. There is no dipole correction. Each material's crystal and surface energy, and an insulator's band edges, were calculated once beforehand, and aren't among this design's timed runs.", "check_against_measurements": {"summary": "The work of adhesion was compared with published wetting, mostly read at second hand (Harding 1970, Ogino 1973, Li 1992, Gladkikh 2015, and others). Nearly all is of liquid drops, whose works were divided by 0.78, the median ratio of the liquids' measured tensions to the calculated surface energies. On 46 pairs, changes were 0.73 J/m² off, against 0.84 for predicting none, but changes of substrate alone were no better than predicting none, and Fe, Co and Ni on silica came out about 1 J/m² too low. So the least change is supported only for a change of metal. A single contact angle, fitted to all pairs, does better, at 0.60. Pairs that reacted in the laboratory were left out, though some are allowed here, such as Ti on MgO. The angle was not scored, and the height and the barrier are unchecked. Three pairs that were found later, on Y₂O₃ and BaTiO₃, were missed by 0.4 to 0.6 J/m², and leave those figures nearly as they are. Only 16 of the listed crystals were compared, so the rest are unchecked, as are films of Sb, Bi and compounds.", "properties": {"work of adhesion": {"bar": "missed, with an error in a change of 0.73 J/m² where at most 0.45 was allowed, and 73% of signs right where 80% were needed", "least_change_taken_as_resolved": "0.8 J/m²"}}, "failed": {"a work of adhesion's change between two substrates": "an error in a change of 0.68 J/m², against a bar of 0.45 and 0.60 for predicting no change"}}, "known_limit": "The work to part is the strained film's, while the metal's surface energy is the unstrained one. The contact angle, the cap on the work of adhesion and any interface energy therefore mix the two, and may be biased where the strain changes the film's area by over 5%, as it does in this cell. The size of that bias wasn't calculated.", "warnings": ["A barrier below about 1 eV may be no barrier at all, since r²SCAN's Fermi level stops near its own conduction edge, which lies up to 0.8 eV below HSE06's."], "work_of_adhesion_J_per_m2": 1.12, "work_to_part_J_per_m2": 1.12, "work_to_part_before_sides_relax_J_per_m2": 1.28, "work_to_part_by_PET_MAD_J_per_m2": 0.6, "given_back_as_sides_relax_J_per_m2": {"film": 0.03, "ceramic": 0.14}, "contact_angle_degrees": 102, "metal_surface_energy_J_per_m2": 1.39, "ceramic_surface_energy_mean_of_both_faces_J_per_m2": 1.58, "first_layer_above_highest_ceramic_atom_angstrom": 2.17, "first_layer_to_nearest_ceramic_atom": {"Au–In": {"least_angstrom": 2.75, "mean_angstrom": 2.98, "film_atoms": 10, "film_atoms_near_the_least": 8, "near_means_within_angstrom": 0.35}, "Au–O": {"least_angstrom": 2.55, "mean_angstrom": 2.86, "film_atoms": 10, "film_atoms_near_the_least": 6, "near_means_within_angstrom": 0.35}}, "in_the_top_angstrom_of_a_cell_of_the_bare_face": "1 In and 3 O", "area_angstrom2": 78.5, "film_principal_strains": [-0.0148, -0.052], "angle_as_laid_between_film_shortest_in_plane_bond_and_face_shortest_repeat_degrees": 0.0, "k_mesh": [5, 2, 1], "electron_barrier_with_HSE06_edges_eV": 0.65, "ceramic_HSE06_gap_on_its_mesh_eV": 2.8, "barrier_range_over_the_middle_atoms_eV": 0.33, "barrier_definition": "The bulk's HSE06 conduction edge, lined up on the electrostatic potential at the slab's middle atoms, less the slab's r²SCAN+rVV10 Fermi level. The range is the span of those atoms' line-ups. That span is between single sites of a thin, relaxed slab, and isn't the mean's error. In 173 test designs the innermost atoms alone moved the mean by at most about 0.25 eV.", "bulk_HSE06_and_r2SCAN_edges_seconds_on_16_CPUs": 55, "structure_relaxed_by_PET_MAD": {"cell_angstrom": [[5.497, 0.0, 0.0], [2.749, 14.282, 0.0], [0.0, 0.0, 27.655]], "elements": ["In", "In", "In", "O", "O", "O", "O", "O", "O", "O", "O", "O", "In", "In", "In", "In", "In", "In", "O", "O", "O", "O", "O", "O", "O", "O", "O", "In", "In", "In", "In", "In", "In", "O", "O", "O", "O", "O", "O", "O", "O", "O", "In", "In", "In", "In", "In", "In", "O", "O", "O", "O", "O", "O", "O", "O", "O", "In", "In", "In", "Au", "Au", "Au", "Au", "Au", "Au", "Au", "Au", "Au", "Au", "Au", "Au", "Au", "Au", "Au", "Au", "Au", "Au", "Au", "Au", "Au", "Au", "Au", "Au", "Au", "Au", "Au", "Au", "Au", "Au", "Au", "Au", "Au", "Au", "Au", "Au", "Au", "Au", "Au", "Au"], "positions_angstrom": [[2.747, 1.589, 5.5], [5.496, 6.35, 5.5], [2.747, 11.11, 5.5], [0.769, 1.693, 5.641], [3.518, 6.454, 5.641], [6.266, 11.215, 5.641], [0.897, 4.583, 5.643], [3.646, 9.344, 5.643], [6.395, 14.105, 5.643], [3.828, 3.248, 5.644], [6.577, 8.009, 5.644], [3.828, 12.77, 5.644], [5.497, 0.001, 6.588], [2.748, 4.762, 6.588], [5.497, 9.523, 6.588], [5.497, 3.174, 7.047], [2.749, 7.935, 7.047], [5.497, 12.696, 7.047], [4.664, 1.441, 8.082], [1.915, 6.201, 8.082], [4.664, 10.962, 8.082], [1.918, 3.316, 8.079], [4.667, 8.077, 8.079], [7.415, 12.838, 8.079], [4.413, 4.764, 8.082], [7.161, 9.524, 8.082], [1.664, 0.003, 8.082], [2.749, 1.587, 8.978], [5.497, 6.348, 8.978], [2.749, 11.108, 8.978], [-0.003, 0.004, 9.638], [2.749, 4.759, 9.639], [5.494, 9.519, 9.634], [3.58, 0.133, 10.558], [6.321, 4.905, 10.528], [3.577, 9.678, 10.552], [3.579, 3.011, 10.522], [6.332, 7.784, 10.538], [3.568, 12.545, 10.564], [1.087, 1.598, 10.536], [3.831, 6.361, 10.521], [6.564, 11.12, 10.563], [5.494, 3.174, 11.554], [2.741, 7.92, 11.558], [5.488, 12.7, 11.586], [2.741, 1.611, 12.024], [5.493, 6.335, 12.012], [2.738, 11.105, 12.028], [4.697, 4.642, 12.925], [1.955, 9.408, 12.962], [4.705, 14.191, 12.956], [4.593, 1.771, 12.969], [1.829, 6.509, 13.005], [4.566, 11.308, 13.066], [1.665, 3.125, 13.011], [4.402, 7.846, 12.96], [7.153, 12.581, 13.077], [2.733, 14.287, 13.412], [2.77, 4.775, 13.516], [5.476, 9.508, 13.392], [6.982, 14.814, 15.837], [9.764, 14.732, 15.771], [9.702, 17.57, 15.656], [9.706, 20.536, 15.69], [9.768, 23.378, 15.747], [9.724, 26.24, 15.596], [6.978, 17.628, 15.682], [6.971, 20.496, 15.73], [12.481, 23.312, 15.829], [12.478, 26.169, 15.583], [5.63, 13.323, 17.903], [8.386, 13.319, 17.889], [8.377, 16.233, 17.915], [8.383, 19.058, 17.856], [8.38, 21.901, 17.92], [8.386, 24.807, 17.88], [11.112, 16.218, 17.922], [11.116, 19.058, 17.874], [11.113, 21.92, 17.934], [11.126, 24.807, 17.885], [7.009, 14.785, 20.105], [9.758, 14.785, 20.105], [9.758, 17.642, 20.105], [9.758, 20.498, 20.105], [9.758, 23.354, 20.105], [9.758, 26.211, 20.105], [7.009, 17.642, 20.105], [7.009, 20.498, 20.105], [12.506, 23.354, 20.105], [12.506, 26.211, 20.105], [5.635, 13.357, 22.155], [8.383, 13.357, 22.155], [8.383, 16.213, 22.155], [8.383, 19.07, 22.155], [8.383, 21.926, 22.155], [8.383, 24.783, 22.155], [11.132, 16.213, 22.155], [11.132, 19.07, 22.155], [11.132, 21.926, 22.155], [11.132, 24.783, 22.155]]}, "structure_relaxed_by_DFT": {"cell_angstrom": [[5.497, 0.0, 0.0], [2.749, 14.282, 0.0], [0.0, 0.0, 27.655]], "elements": ["In", "In", "In", "O", "O", "O", "O", "O", "O", "O", "O", "O", "In", "In", "In", "In", "In", "In", "O", "O", "O", "O", "O", "O", "O", "O", "O", "In", "In", "In", "In", "In", "In", "O", "O", "O", "O", "O", "O", "O", "O", "O", "In", "In", "In", "In", "In", "In", "O", "O", "O", "O", "O", "O", "O", "O", "O", "In", "In", "In", "Au", "Au", "Au", "Au", "Au", "Au", "Au", "Au", "Au", "Au", "Au", "Au", "Au", "Au", "Au", "Au", "Au", "Au", "Au", "Au", "Au", "Au", "Au", "Au", "Au", "Au", "Au", "Au", "Au", "Au", "Au", "Au", "Au", "Au", "Au", "Au", "Au", "Au", "Au", "Au"], "positions_angstrom": [[2.747, 1.589, 5.5], [5.496, 6.35, 5.5], [2.747, 11.11, 5.5], [0.769, 1.693, 5.641], [3.518, 6.454, 5.641], [6.266, 11.215, 5.641], [0.897, 4.583, 5.643], [3.646, 9.344, 5.643], [6.395, 14.105, 5.643], [3.828, 3.248, 5.644], [6.577, 8.009, 5.644], [3.828, 12.77, 5.644], [5.497, 0.001, 6.588], [2.748, 4.762, 6.588], [5.497, 9.523, 6.588], [5.497, 3.174, 7.047], [2.749, 7.935, 7.047], [5.497, 12.696, 7.047], [4.664, 1.441, 8.082], [1.915, 6.201, 8.082], [4.664, 10.962, 8.082], [1.918, 3.316, 8.079], [4.667, 8.077, 8.079], [7.415, 12.838, 8.079], [4.413, 4.764, 8.082], [7.161, 9.524, 8.082], [1.664, 0.003, 8.082], [2.749, 1.587, 8.978], [5.497, 6.348, 8.978], [2.749, 11.108, 8.978], [-0.004, 0.005, 9.63], [2.749, 4.759, 9.63], [5.493, 9.518, 9.627], [3.583, 0.128, 10.552], [6.322, 4.901, 10.518], [3.578, 9.677, 10.547], [3.577, 3.014, 10.515], [6.332, 7.787, 10.529], [3.563, 12.548, 10.558], [1.086, 1.595, 10.529], [3.826, 6.359, 10.514], [6.556, 11.117, 10.558], [5.492, 3.175, 11.536], [2.737, 7.92, 11.55], [5.482, 12.701, 11.57], [2.738, 1.609, 12.014], [5.489, 6.333, 11.995], [2.732, 11.101, 12.014], [4.7, 4.643, 12.912], [1.947, 9.407, 12.945], [4.701, 14.188, 12.937], [4.597, 1.769, 12.937], [1.827, 6.508, 12.979], [4.56, 11.313, 13.047], [1.664, 3.13, 12.987], [4.4, 7.847, 12.932], [7.148, 12.578, 13.056], [2.728, 14.285, 13.388], [2.77, 4.777, 13.491], [5.466, 9.51, 13.366], [7.001, 14.821, 15.799], [9.773, 14.737, 15.725], [9.702, 17.579, 15.618], [9.721, 20.536, 15.651], [9.792, 23.389, 15.694], [9.729, 26.252, 15.528], [6.969, 17.636, 15.634], [6.981, 20.488, 15.663], [12.515, 23.304, 15.793], [12.482, 26.166, 15.516], [5.639, 13.315, 17.818], [8.396, 13.31, 17.812], [8.384, 16.233, 17.852], [8.377, 19.06, 17.792], [8.391, 21.902, 17.855], [8.403, 24.815, 17.801], [11.121, 16.219, 17.851], [11.116, 19.06, 17.802], [11.126, 21.919, 17.856], [11.142, 24.813, 17.802], [7.01, 14.78, 19.997], [9.758, 14.78, 19.997], [9.758, 17.636, 19.997], [9.758, 20.493, 19.997], [9.758, 23.349, 19.997], [9.758, 26.206, 19.997], [7.01, 17.636, 19.997], [7.01, 20.493, 19.997], [12.507, 23.349, 19.997], [12.507, 26.206, 19.997], [5.635, 13.352, 22.047], [8.384, 13.352, 22.047], [8.384, 16.208, 22.047], [8.384, 19.065, 22.047], [8.384, 21.921, 22.047], [8.384, 24.778, 22.047], [11.132, 16.208, 22.047], [11.132, 19.065, 22.047], [11.132, 21.921, 22.047], [11.132, 24.778, 22.047]]}, "notes_on_the_results": {"warnings": ["The ceramic's top, from which the height is taken, is at its highest In, and 0.42 Å above the bare face's. Of the atoms in its outer 1 Å, 3 of 3 In have risen by 0.30 to 0.42 Å and 1 of 9 O has risen by 0.10 Å. The rest have kept their heights within 0.1 Å."]}, "run_times": ["search of a film's placings with PET-MAD (100 atoms): 57 s on 16 vCPUs (AMD EPYC).", "r²SCAN+rVV10 relaxation of a slab, 5 runs (40 to 100 atoms): 44 to 216 s each on 16 vCPUs (AMD EPYC, Intel Xeon).", "r²SCAN+rVV10 levels of a slab (100 atoms): 96 s on 16 vCPUs (Intel Xeon)."]}